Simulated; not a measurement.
{"formula": "Tl2CuUBr8", "space_group": "P2/m", "property": "refractive index and optical absorption", "method": {"name": "r²SCAN+U by independent particles, moved to HSE06's gap, without excitons, local fields, phonons or spin–orbit coupling", "program": "dft", "known_error": "We have no test on magnets, and in our tests on 54 other crystals with direct gaps over 1.2 eV, it missed the refractive index measured below the gap by 3% on average."}, "notes": ["Spin–orbit coupling, which is left out, splits a partly filled f shell, and may change the gap and this spectrum markedly.", "The onsets share the error of HSE06's gap. We have no test on such magnets, and in our tests on four magnetic dioxides of actinides HSE06 missed the measured gap by 0.3 eV on average.", "The remaining notes are on the crystal's structure and ground state.", "r²SCAN binds monovalent Cu in halides too weakly against divalent Cu and the metal, by 0.3 to 0.5 eV for each Cu atom in our tests against measurement. So it makes the real CuCl, CuBr and CuI unstable, and halides with less Cu too stable.", "The ground state's moments on uranium are the spins alone, without the orbital moments that spin–orbit coupling brings. The real moments on uranium, and their order, may be quite different, or they may vanish.", "In our tests on UO₂, CeO₂ and CeF₃, the gap in r²SCAN+U was about 1 to 3 eV too narrow (against the measured gaps in Chen and Kaltsoyannis, J. Phys. Chem. C 126, 11426, 2022; Lukens et al., Chemical Science, 2023; and Itoh et al., Journal of Luminescence, 2009).", "r²SCAN+U can choose the wrong magnetic order, or give one to a crystal that really has none."], "caution": "Some of these results are doubtful; see the notes after them.", "values": {"refractive_index_at_long_wavelengths": 2.25, "electronic_permittivity": 5.08, "refractive_index_at_589_nm": 1.82, "refractive_index_at_589_nm_by_polarisation": {"along b": 1.26, "at 34° from a": 1.97, "at 41° from c": 2.12}, "birefringence_at_long_wavelengths": 0.782, "birefringence_at_589_nm": 0.854, "abbe_number": null, "onset_of_direct_absorption_at_1_per_μm_eV": 1.33, "onset_above_band_gap_eV": 0.05, "onset_of_direct_absorption_at_10_per_μm_eV": 1.33, "direct_absorption_at_589_nm_per_μm": 2.2, "efficiency_of_an_ideal_solar_cell_0.5_μm_thick_by_direct_absorption_percent": 30.3}, "structure": {"cell": {"a": 6.903, "b": 9.576, "c": 6.819, "beta": 96.48}, "sites": [["Tl", "2i", 0, 0.2243, 0], ["Cu", "1g", 0.5, 0, 0.5], ["U", "1h", 0.5, 0.5, 0.5], ["Br", "2m", 0.2098, 0, 0.3081], ["Br", "2n", 0.1499, 0.5, 0.2709], ["Br", "4o", 0.3727, 0.2926, 0.7246]], "relaxed_in": "r²SCAN+U (U = 1 eV on uranium)", "starting_structure": "a calculated one from the Alexandria database"}, "ground_state": {"method": "r²SCAN+U", "program": "dft", "energy_above_hull_meV_per_atom": 95, "magnetic_order": "antiferromagnetic", "kind_of_order_is_decided_in_this_method": false}, "notes_on_the_results": {"notes": ["Every transition is moved up by 1.05 eV, which makes the least direct gap 1.33 eV, as in HSE06. The band gap in HSE06 is 1.28 eV, and without phonons nothing is absorbed between the two.", "The transition across r²SCAN+U's least direct gap is weak: its Kane energy 2|p|²/m is 0.17 eV, as a mean over polarisations. No transition at that point up to 3.0 eV higher has a mean Kane energy of 1 eV. But absorption is strong just above that gap, so the transition across the least direct gap doesn't describe the edge.", "Some polarisation reaches 1 per μm at 1.33 eV, and at 1.84 eV all of them do, a spread of 0.51 eV. The first polarisation lies along b and the last at 35° from c, 90° apart.", "Up to 8 eV, the mean ε₂, smoothed by 0.1 eV, has peaks of 8.6 at 1.4 eV and 5.0 at 6.7 eV.", "Light of 589 nm lies above the direct gap, so the index there is the real part of a complex one, which we haven't tested and which can change fast with the wavelength. The mean index rises by 0.3394 from 656 to 486 nm, for an Abbe number of 2.4, which doesn't count, since the crystal absorbs at or near those wavelengths.", "Sunlight (AM1.5G) offers 36.5 mA/cm² above the band gap of 1.28 eV, of which a film 500 nm thick on a mirror, with no reflection at its front, absorbs 33.7 by direct transitions. With only the radiative loss of a perfect absorber with that gap, a film's efficiency would be 30.3%. That is as uncertain as the absorption near the edge.", "The shift exceeds the gap that it corrects, so the strength of the absorption near the edge is uncertain. Where that absorption is strong, the index is uncertain too, even at long wavelengths. In a magnet one shift for all transitions is crude, and those within an ion's own shell, which colour many such crystals, are missing. With Tl and uranium, spin–orbit coupling could lower the edge by anything from almost nothing to about 1.2 eV, and no value from this spectrum is corrected for that. If p, d or f levels of Tl and uranium form a band edge, spin–orbit coupling mixes them, which can brighten a weak or forbidden transition, though not one that parity forbids, and can shrink the spread between polarisations. r²SCAN+U misplaces the f levels of uranium, so the transitions from or to them are unreliable.", "The remaining notes are on the crystal's structure and ground state.", "The magnetic order is undecided, since the lowest states are too close to rank with confidence."]}, "run_times": {"this_property": ["HSE06 single point with band energies, 2 runs (24 atoms, 12 k-points, bands at 6 k-points, spin-polarised): 10 to 14 min each on 32 vCPUs (Intel Xeon).", "PBEsol+U single point, 2 runs (24 atoms, 4 k-points, spin-polarised): 18 to 53 s each on 4 vCPUs (Intel Xeon).", "PBEsol+U single point (24 atoms, 4 k-points, spin-polarised): 33 s on 16 vCPUs (Intel Xeon).", "PBEsol+U search for the lowest filling of the orbitals (24 atoms, 4 k-points, spin-polarised, light settings): 2.1 min on 4 vCPUs (Intel Xeon).", "r²SCAN+U single point with independent-particle optics, 2 runs (24 atoms, 48 k-points, spin-polarised): 88 s (1 k-point for the optics, 57 empty bands) and 85 min (175 empty bands, k·p interpolation between the k-points) on 16 vCPUs (Intel Xeon).", "Together these used 37 vCPU-hours."]}}